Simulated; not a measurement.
{"title": "The residual resistivity of HfSi2 (C49) with vacancies on sites of Si, 5.9 for each 100 of all its sites, which is 9% of its Si sites", "composition, at.%": {"Hf": 35.4, "Si": 64.6}, "the perfect crystal": "HfSi2 (C49), Cmcm (63)", "series": ["The residual resistivity of HfSi2 (C49) with vacancies on sites of Si", "The residual resistivity of HfSi2 (C49) with defects, about 6 for each 100 of all the crystal's sites", "The residual resistivity of silicides with vacancies on sites of Si, about 6 for each 100 of all the crystal's sites"], "method": "The Kubo–Greenwood formula, summed by our own script on the levels and velocities of plane-wave PAW DFT in VASP 6.6.1, in r²SCAN, PBEsol and LDA, all on structures that PBEsol relaxed at 400 eV on 2×2×2 k-points. Each method has one self-consistent run on each cell, on 8 other inequivalent k-points, at 400 eV, with a Gaussian smearing of 0.1 eV and the PBE PAW datasets Si and Hf_pv. The runs have no spin, and no moments were tried. A periodic cell conducts perfectly by itself, so each one's conductivity, as a mean over directions, was summed with an added scattering rate η of 0.1 to 0.5 eV (a Lorentzian's half width), and fitted to 1/(ρ + aη) + cη. The result is the cells' mean ρ, and the extrapolation is our own. The atoms are at rest, so it leaves out phonons, as well as grain boundaries, surfaces, spin–orbit coupling and localisation beyond the cell.", "structures found by": "Three supercells of different shapes each had 68 Hf and 136 Si sites. In each, 12 random Si atoms were taken out. Each cell was shaken and relaxed on the learned potential PET-MAD, and PBEsol then relaxed its atoms and its cell. The disorder is frozen in, and wasn't annealed. We didn't calculate whether the crystal would hold so much, or would hold it in this form, so a real film may instead have other defects, clusters or a second phase.", "our tests": "We compared about 680 of our results with about 3 defects for each 100 sites, in PBEsol, with the dilute limit by another method and program, which they needn't match exactly. In hosts with ample carriers, about 530 defects with no spin gave a median of 0.99 times that limit, with four fifths between 0.78 and 1.22 times, and all between 0.3 and 2.5. Another 70 weak scatterers, whose limit is under 5 µΩ·cm, gave 0.8 to 2.3 times, and 34 that were run with spin 0.2 to 1.9. In semimetals and other hosts with few carriers, 46 gave 0.1 to 3.3 times. That leaves out the cases that we call unresolved and ten whose guests lay in another place, and no larger amount was compared. The functionals share these errors, so their spread is no bound on them.", "lab check": "This method narrowly passed its lab check on crystals. r²SCAN (or PBEsol, for three with moments) was off by a factor of 1.32 on average, where our limit for passing is 1.35, against the measured residual resistivities of 21 crystals with 2 to 26% of vacancies or solutes. It gave 0.6 to 1.3 times the measured value, but 3.5 times for one nitride whose perfect crystal is unstable. It put in the right order all ten pairs that differ only in amount, and whose measured values differ by over 20%. None had interstitials or exchanged atoms, and none was of NiAl, TiN, Ru, Mo, Rh or Ir.", "results": {"r²SCAN": {"the residual resistivity, in µΩ·cm": 180, "the same from each cell alone, µΩ·cm": [185, 171, 184], "the same from η of 0.2 to 0.6 eV, µΩ·cm": 184, "the same for the perfect crystal, which should give zero, µΩ·cm": 4.5, "states at the Fermi level, per eV and atom": 0.28, "the perfect crystal's states there": 0.21}, "PBEsol": {"the residual resistivity, in µΩ·cm": 172, "the same from each cell alone, µΩ·cm": [179, 161, 175], "the same from η of 0.2 to 0.6 eV, µΩ·cm": 177, "the same for the perfect crystal, which should give zero, µΩ·cm": 5.2, "states at the Fermi level, per eV and atom": 0.3, "the perfect crystal's states there": 0.23}, "LDA": {"the residual resistivity, in µΩ·cm": 173, "the same from each cell alone, µΩ·cm": [181, 163, 176], "the same from η of 0.2 to 0.6 eV, µΩ·cm": 178, "the same for the perfect crystal, which should give zero, µΩ·cm": 5.3, "states at the Fermi level, per eV and atom": 0.3, "the perfect crystal's states there": 0.23}}, "the methods' range, as % of their mean": 5, "the resistivity over the number of defects for each 100 of all the sites, µΩ·cm": {"r²SCAN": 31, "PBEsol": 29, "LDA": 29}, "each element's rough share of the states at the Fermi level within the atoms' spheres, in r²SCAN, %": {"Hf": 74, "Si": 26}, "the relaxed cells, in PBEsol": {"density, g/cm³": 8.1, "the perfect crystal's density, g/cm³": 8.17, "swelling over the perfect crystal with as many sites, % by volume (unsure by 0.5 points or more)": -1.2, "the largest principal strain of any cell against the perfect crystal, at equal volumes, % (unsure by up to 2 points)": 0.5, "rms move of the atoms from their sites, Å": 0.08, "shortest and typical distance from an atom of the first element to the nearest of the second, Å": {"Hf–Hf": [3.37, 3.44], "Hf–Si": [2.6, 2.65], "Si–Si": [2.34, 2.5]}}, "the first cell": {"vectors, Å": [[-0.006, -14.26, -0.006], [3.653, -0.004, -14.476], [14.607, 0.007, 3.618]], "atoms, Å": [["Si", 5.44, -10.7, -11.74], ["Si", 5.44, -3.55, -13.6], ["Si", 5.48, -13.43, -13.59], ["Si", 5.49, -0.73, -11.76], ["Si", 3.66, -3.54, -4.52], ["Si", 3.61, -10.69, -6.37], ["Si", 3.63, -6.37, -6.35], ["Si", 3.64, -7.93, -4.52], ["Si", 3.66, -3.55, -0.91], ["Si", 3.66, -10.69, -2.71], ["Si", 3.65, -6.32, -2.72], ["Si", 3.61, -7.9, -0.91], ["Si", 7.3, -3.56, -11.78], ["Si", 7.27, -10.69, -13.55], ["Si", 7.31, -6.33, -13.57], ["Si", 7.31, -7.94, -11.77], ["Si", 5.45, -10.7, -8.16], ["Si", 5.48, -3.57, -9.96], ["Si", 5.45, -13.38, -9.96], ["Si", 5.48, -0.73, -8.14], ["Si", 5.48, -10.72, -4.5], ["Si", 5.46, -3.55, -6.33], ["Si", 5.49, -13.68, -6.17], ["Si", 5.48, -10.7, -0.91], ["Si", 5.47, -3.54, -2.73], ["Si", 5.51, -0.57, -1.03], ["Si", 9.15, -10.7, -11.76], ["Si", 5.49, -3.55, 0.89], ["Si", 5.48, -13.47, 0.87], ["Si", 9.18, -0.77, -11.76], ["Si", 7.32, -3.56, -8.12], ["Si", 7.29, -10.7, -9.94], ["Si", 7.29, -6.36, -9.97], ["Si", 7.31, -7.92, -8.14], ["Si", 7.28, -3.55, -4.53], ["Si", 7.28, -10.71, -6.34], ["Si", 7.3, -6.33, -6.34], ["Si", 7.31, -7.91, -4.52], ["Si", 7.35, -3.54, -0.93], ["Si", 7.29, -10.7, -2.71], ["Si", 7.29, -6.32, -2.72], ["Si", 7.3, -7.91, -0.9], ["Si", 11.02, -3.54, -11.76], ["Si", 7.33, -10.68, 0.9], ["Si", 7.3, -6.33, 0.92], ["Si", 10.96, -7.94, -11.76], ["Si", 9.14, -10.71, -8.14], ["Si", 9.14, -3.55, -9.97], ["Si", 9.14, -13.47, -9.95], ["Si", 9.12, -0.81, -8.14], ["Si", 9.13, -10.69, -4.51], ["Si", 9.13, -3.56, -6.31], ["Si", 9.15, -13.49, -6.35], ["Si", 9.11, -0.79, -4.52], ["Si", 9.14, -10.68, -0.91], ["Si", 9.16, -3.56, -2.68], ["Si", 9.1, -13.72, -2.58], ["Si", 12.79, -10.69, -11.77], ["Si", 9.15, -3.54, 0.87], ["Si", 9.1, -13.76, 0.9], ["Si", 10.97, -3.56, -8.12], ["Si", 11.02, -10.7, -9.93], ["Si", 10.95, -6.32, -9.97], ["Si", 10.99, -7.87, -8.15], ["Si", 10.98, -10.71, -6.33], ["Si", 10.94, -6.27, -6.32], ["Si", 10.96, -7.84, -4.5], ["Si", 10.96, -3.56, -0.89], ["Si", 10.97, -10.69, -2.73], ["Si", 11.01, -6.09, -2.74], ["Si", 10.98, -7.78, -0.93], ["Si", 14.58, -3.55, -11.75], ["Si", 10.95, -10.68, 0.89], ["Si", 10.98, -6.19, 0.89], ["Si", 10.99, -7.8, 2.7], ["Si", 12.85, -10.66, -8.12], ["Si", 12.82, -3.56, -9.97], ["Si", 12.78, -13.72, -10.1], ["Si", 12.8, -0.82, -8.14], ["Si", 12.79, -10.69, -4.54], ["Si", 12.78, -3.56, -6.31], ["Si", 12.78, -13.51, -6.3], ["Si", 12.75, -0.95, -4.5], ["Si", 12.77, -10.69, -0.9], ["Si", 12.75, -13.54, -2.7], ["Si", 12.73, -0.9, -0.89], ["Si", 12.79, -10.65, 2.7], ["Si", 12.77, -13.51, 0.89], ["Si", 12.74, -0.85, 2.69], ["Si", 14.62, -10.69, -9.92], ["Si", 14.61, -6.52, -9.76], ["Si", 14.58, -3.57, -4.55], ["Si", 14.63, -6.64, -6.6], ["Si", 14.61, -7.9, -4.57], ["Si", 14.6, -3.55, -0.9], ["Si", 14.62, -10.69, -2.77], ["Si", 14.59, -6.26, -2.73], ["Si", 14.58, -7.82, -0.9], ["Si", 14.55, -3.55, 2.71], ["Si", 14.59, -10.66, 0.91], ["Si", 14.57, -6.49, 1.05], ["Si", 16.37, -10.67, -8.13], ["Si", 16.44, -3.55, -9.95], ["Si", 16.41, -13.48, -9.97], ["Si", 16.42, -0.77, -8.12], ["Si", 16.43, -10.69, -4.59], ["Si", 16.38, -3.58, -6.36], ["Si", 16.41, -13.27, -6.35], ["Si", 16.44, -0.72, -4.56], ["Si", 1.82, -10.69, -4.51], ["Si", 1.78, -3.58, -6.32], ["Si", 1.82, -13.45, -6.33], ["Si", 1.86, -0.78, -4.53], ["Si", 1.79, -10.66, -0.91], ["Si", 1.78, -3.56, -2.74], ["Si", 1.85, -13.48, -2.71], ["Si", 1.83, -0.8, -0.89], ["Si", 3.65, -3.55, -11.76], ["Si", 3.61, -10.67, -13.54], ["Si", 3.67, -6.59, -13.73], ["Si", 3.64, -7.93, -11.77], ["Si", 3.61, -3.57, -8.18], ["Si", 3.67, -6.4, -9.94], ["Si", 3.65, -8.04, -8.15], ["Hf", 5.45, -5.66, -11.79], ["Hf", 5.48, -8.61, -13.57], ["Hf", 3.63, -12.75, -4.54], ["Hf", 3.64, -1.49, -6.34], ["Hf", 3.65, -12.76, -0.92], ["Hf", 3.65, -1.49, -2.7], ["Hf", 7.32, -12.78, -11.77], ["Hf", 3.7, -1.46, 0.89], ["Hf", 5.47, -5.66, -8.14], ["Hf", 5.51, -8.62, -9.96], ["Hf", 5.47, -5.66, -4.54], ["Hf", 5.48, -8.6, -6.31], ["Hf", 5.47, -5.65, -0.91], ["Hf", 5.47, -8.59, -2.71], ["Hf", 9.12, -5.65, -11.76], ["Hf", 5.47, -8.6, 0.9], ["Hf", 7.29, -12.79, -8.12], ["Hf", 7.31, -1.47, -9.95], ["Hf", 7.36, -12.77, -4.51], ["Hf", 7.3, -1.48, -6.33], ["Hf", 7.32, -12.74, -0.9], ["Hf", 7.29, -1.51, -2.72], ["Hf", 10.96, -12.77, -11.8], ["Hf", 7.31, -1.47, 0.86], ["Hf", 9.12, -5.65, -8.16], ["Hf", 9.13, -8.62, -9.94], ["Hf", 9.08, -5.64, -4.52], ["Hf", 9.16, -8.6, -6.33], ["Hf", 9.09, -5.68, -0.9], ["Hf", 9.13, -8.58, -2.71], ["Hf", 12.79, -5.67, -11.74], ["Hf", 9.15, -8.57, 0.9], ["Hf", 10.99, -12.8, -8.17], ["Hf", 10.94, -1.48, -9.94], ["Hf", 10.91, -12.8, -4.49], ["Hf", 10.93, -1.49, -6.34], ["Hf", 10.93, -12.78, -0.88], ["Hf", 10.89, -1.48, -2.69], ["Hf", 10.94, -12.77, 2.68], ["Hf", 10.84, -1.45, 0.93], ["Hf", 12.72, -5.63, -8.15], ["Hf", 12.8, -8.59, -9.97], ["Hf", 12.87, -5.68, -4.61], ["Hf", 12.72, -8.6, -6.32], ["Hf", 12.81, -5.57, -0.89], ["Hf", 12.78, -8.59, -2.71], ["Hf", 12.74, -5.63, 2.78], ["Hf", 12.75, -8.59, 0.89], ["Hf", 14.54, -12.81, -8.22], ["Hf", 14.62, -1.48, -9.95], ["Hf", 14.57, -12.79, -4.48], ["Hf", 14.63, -1.46, -6.34], ["Hf", 14.6, -12.78, -0.91], ["Hf", 14.66, -1.47, -2.72], ["Hf", 14.6, -12.78, 2.7], ["Hf", 14.65, -1.46, 0.9], ["Hf", 16.56, -5.65, -8.19], ["Hf", 16.42, -8.6, -9.96], ["Hf", 16.42, -5.69, -4.57], ["Hf", 16.45, -8.64, -6.36], ["Hf", 1.82, -5.66, -4.5], ["Hf", 1.8, -8.6, -6.31], ["Hf", 1.86, -5.63, -0.91], ["Hf", 1.81, -8.59, -2.72], ["Hf", 3.64, -12.77, -11.8], ["Hf", 3.66, -1.45, -13.56], ["Hf", 3.68, -12.78, -8.07], ["Hf", 3.68, -1.47, -9.94]]}, "run_times": ["relaxations with the learned potential PET-MAD, and not DFT, 4 runs (192 to 204 atoms): 19 to 45 s each on 4 vCPUs (AMD EPYC, Intel Xeon).", "PBEsol relaxation, in VASP, 4 runs (192 to 204 atoms): 1,404 to 1,514 s each on 32 vCPUs (AMD EPYC).", "r²SCAN single point with optical matrix elements, in VASP, 6 runs (192 to 204 atoms): 1,703 to 3,118 s each on 32 vCPUs (AMD EPYC, Intel Xeon).", "PBEsol single point with optical matrix elements, in VASP, 6 runs (192 to 204 atoms): 1,088 to 1,690 s each on 32 vCPUs (AMD EPYC).", "LDA single point with optical matrix elements, in VASP, 6 runs (192 to 204 atoms): 1,436 to 2,129 s each on 32 vCPUs (AMD EPYC, Intel Xeon)."]}